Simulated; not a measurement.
{"formula": "Mn2PdAu3", "space_group": "Cmmm", "property": "magnetic moments under pressure", "method": {"name": "r²SCAN, from cells of slightly less and more volume with the shape and atoms relaxed, at 0 K", "program": "dft", "known_error": "In our tests of r²SCAN on three strongly magnetic metals, the net moment's fall with pressure was within 12% of the measured one in two of them, but three times too small in YFe₂, and in 29 crystals whose d ln m/d ln V was 1 or more, another meta-GGA found no magnetic order in half, and typically differed by a factor of two in the rest."}, "notes": ["r²SCAN can give V, Cr or Mn moments that are too large, or that the real metal lacks, and may then make it far too soft. In one test, on ten metals in which a third or more of the atoms were of those elements and had at least 1 μB, three bulk moduli were 24 to 43% below the measured ones, and the rest within 18%.", "The values leave out spin–orbit coupling.", "The remaining notes are on the crystal's structure and ground state.", "r²SCAN can give a metal moments that are too large, or that the real one lacks, and can choose the wrong order.", "r²SCAN's large moments on Mn made several metals' volumes over 5% too large in our tests."], "values": {"log_moment_slope_with_log_volume": 0.31, "hydrostatic_bulk_modulus_GPa": 135}, "structure": {"cell": {"a": 4.061, "b": 12.362, "c": 3.896}, "sites": [["Mn", "4i", 0, 0.3386, 0], ["Pd", "2a", 0, 0, 0], ["Au", "2c", 0.5, 0, 0.5], ["Au", "4j", 0, 0.1688, 0.5]], "relaxed_in": "r²SCAN", "starting_structure": "a calculated one from the Alexandria database"}, "ground_state": {"method": "r²SCAN", "program": "dft", "energy_above_hull_meV_per_atom": 32, "magnetic_order": "antiferromagnetic"}, "notes_on_the_results": {"notes": ["With 2% less and more volume (steps of 0.02 in ln V), and the shape and atoms relaxed, in the same magnetic order, the pressure changes by +2.85 and −2.56 GPa, which is a bulk modulus of 135 GPa. Each 1% of volume changes a by 0.37%, b by 0.42% and c by 0.20%.", "The integral of the spin density's size, which is 1.55 μB per atom, changes by −0.64% when squeezed and by +0.61% when stretched, so d ln m/d ln V is 0.31."]}, "run_times": {"this_property": ["r²SCAN relaxation in a fixed cell, 8 runs (12 atoms, 432 k-points, spin-polarised): from 17 s (1 step) to 41 s (4 steps) on 16 vCPUs (AMD EPYC), summing to 3.5 min."]}}